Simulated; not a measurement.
{"material": "amorphous SiO₂/largely crystalline HfO₂ with an oxide layer of 75% Ta and 25% P", "family": "dipole layers between amorphous silica and largely crystalline hafnia", "design": {"dopant": "Ta", "codopant": "P", "share": 25}, "added_cations_1e14_per_cm2": {"P": 1.81, "Ta": 5.44}, "method": "Learned potentials made this structure. NEP89 quenched the two films, and PET-MAD relaxed them, and then, with every mass set to 25 u, melted the middle of the stack at 5000 K, held it at 3200 K for 4.5 ps, cooled it to 1400 K in 9 ps and then to 100 K, and relaxed it. r²SCAN at 500 eV (PAW, Γ point, dipole correction) then relaxed it for up to 12 steps, towards 0.12 eV/Å. Atoms tagged 0 stayed where the potentials put them, and those tagged 2 moved as one body. The undoped stacks' and crystalline oxides' values were calculated beforehand in the DFT code, with the same PAW files. A threshold shift is the vacuum step of a blank, which is the same stack with a layer of HfO₂, less this stack's. In trials with P alone, no chain of bonds joined the silica to the hafnia in 3 of 16 cells. The shift of such a cell is that of two separate faces with the oxide between them, and not of a bonded gate stack.", "check_against_measurements": "This method missed its check: for six elements, differences between mean shifts were 0.32 V off, where 0.25 was allowed and predicting no change gives 0.44. That supports a large change's direction, and not its size. The other quantities are unchecked.", "limits": "There is no silicon channel, gate metal or fixed charge, and the layer was put at the interface by hand. The potentials have no explicit long-range electrostatics. PET-MAD's energies favour large dipoles more than r²SCAN's do, so it probably exaggerates differences between layers. The slab's free faces can set its gap. The melt's height is fixed by an assumed volume for each oxide, which the added thickness mostly repeats.", "note": "This is one small glass. Its step scatters from glass to glass by 0.6 to 1.2 V, depending on the layer, so only the mean of many is a prediction. A state's shares are as the DFT code divides it among the atoms, and another division would give other shares.", "zero_of_the_shifts": "The blank only adds HfO₂ to HfO₂, which should shift nothing, yet its vacuum step lies 0.26 ± 0.05 V from that of the stack with no layer, for an unknown cause. So the zero of these shifts is unsure by about that much, and those from the blank were mostly more negative than the measured ones. This layer's mean shift is negative from the blank and positive from the stack with no layer, so the calculation doesn't show which way it moves a threshold.", "threshold_shift_of_all_cells_V": {"mean": -0.209, "standard_error": 0.077, "cells": 125, "mean_from_the_stack_with_no_layer": 0.042}, "r2SCAN": {"vacuum_step_hafnia_less_silica_eV": -0.047, "slab_gap_eV": 3.968, "highest_filled_state_shares": {"O": 0.96, "Si": 0.0, "Hf": 0.03, "Ta": 0.02, "P": 0.0}, "lowest_empty_state_shares": {"O": 0.56, "Si": 0.19, "Hf": 0.04, "Ta": 0.21, "P": 0.0}, "threshold_shift_V": -0.921, "largest_force_left_eV_per_angstrom": 0.102, "dopants": {"P": {"effective_coordination_number": 3.96, "oxygen_bond_angstrom": 1.534, "share_of_its_oxygens_on_Si": 0.5, "share_of_its_oxygens_on_Hf": 0.12}, "Ta": {"effective_coordination_number": 4.82, "oxygen_bond_angstrom": 1.922, "share_of_its_oxygens_on_Si": 0.19, "share_of_its_oxygens_on_Hf": 0.56}}, "Si_O_Si_bridges": 41, "oxygens_on_one_Si": 13, "O_O_bonds": 0}, "structure_from_the_learned_potentials": {"cell_angstrom": [10.5, 10.5, 30.0], "elements": "O O O Si O O Si O O Si Si Si O O Si Si O Si O Si O Si Si Si O O Si O Si O O O Si Si O O Si O O Si O O Si O O O O O O O O O O Si O Si Si O O Si O O O O O O O O Si O O O O Hf Hf O O O O O O O O Hf Hf O O Hf O O O Hf O O O O Hf Hf O O O O Hf O Hf O O O Hf O Hf Hf O O O O O Hf Hf Hf O O O Hf Hf O O Hf O Hf O O O Hf O Hf O O O O Hf O Hf O Ta O Ta P O O O O O Ta O O O O O O O O O O Ta P O Ta O Ta O O", "tags": "0110111100111100010000100000110111010111101111010000110011100111100010102121122122212112121111111122221112222122121112211221221112222211211222111111111111111111111111111111", "positions_angstrom": [[9.99, 1.163, 5.369], [6.244, 1.762, 10.332], [5.273, 9.194, 10.929], [6.334, 0.602, 7.159], [10.096, 8.261, 9.372], [5.004, 4.23, 14.473], [6.461, 2.426, 16.186], [0.948, 7.798, 11.575], [8.33, 4.993, 7.861], [7.31, 4.896, 9.125], [0.036, 1.76, 9.255], [4.322, 8.289, 9.873], [7.577, 10.08, 11.059], [0.084, 3.013, 10.286], [10.016, 8.405, 7.749], [2.273, 7.023, 6.979], [2.165, 5.665, 6.081], [7.559, 6.444, 11.599], [5.89, 4.426, 8.445], [10.462, 2.546, 6.158], [2.137, 4.033, 8.15], [7.879, 7.685, 5.935], [4.054, 5.358, 11.206], [8.198, 4.75, 6.244], [9.816, 9.944, 7.249], [5.176, 10.099, 6.607], [4.969, 8.501, 6.829], [7.59, 0.715, 6.14], [5.291, 0.838, 13.824], [7.012, 6.189, 10.07], [8.616, 7.689, 7.373], [4.912, 1.794, 12.584], [9.087, 2.987, 10.997], [10.423, 7.129, 10.529], [2.608, 6.528, 8.504], [8.044, 3.888, 10.151], [9.007, 10.452, 5.924], [8.825, 2.583, 12.434], [2.582, 4.952, 10.673], [7.397, 0.734, 9.911], [1.841, 0.026, 11.871], [3.49, 7.952, 6.384], [5.569, 5.564, 13.741], [9.15, 6.588, 11.419], [8.914, 1.393, 9.787], [4.828, 3.904, 10.966], [8.546, 9.016, 5.172], [2.463, 2.471, 15.61], [6.987, 0.029, 8.524], [0.841, 7.789, 7.028], [8.214, 6.169, 5.402], [1.482, 3.083, 5.797], [4.348, 6.784, 10.426], [4.849, 2.271, 11.055], [6.249, 7.796, 6.091], [5.566, 3.624, 7.046], [1.89, 5.257, 9.256], [6.902, 5.474, 12.708], [1.199, 0.684, 9.455], [2.477, 4.132, 6.565], [10.492, 2.224, 7.741], [6.297, 1.574, 14.815], [3.598, 1.452, 10.365], [3.053, 9.314, 9.838], [9.477, 0.728, 15.816], [5.664, 2.043, 7.359], [4.088, 3.887, 6.418], [4.992, 8.235, 8.418], [2.466, 0.252, 10.419], [6.736, 4.058, 5.998], [0.416, 5.815, 9.661], [9.41, 3.754, 5.814], [3.641, 0.385, 22.814], [1.627, 2.125, 19.389], [2.228, 5.642, 23.299], [10.488, 3.392, 15.542], [2.492, 9.187, 21.068], [8.849, 2.144, 24.779], [8.851, 9.139, 24.78], [4.917, 5.736, 20.585], [1.113, 0.393, 23.014], [6.364, 3.894, 23.014], [0.791, 9.143, 24.826], [6.75, 1.888, 19.298], [10.145, 0.392, 24.406], [2.745, 0.375, 19.118], [4.931, 7.692, 18.65], [2.229, 9.142, 23.3], [0.38, 0.652, 20.054], [8.85, 5.644, 24.781], [2.684, 2.062, 21.189], [8.924, 4.141, 20.488], [0.86, 1.609, 17.591], [8.083, 2.111, 20.95], [10.284, 5.956, 20.819], [4.41, 8.561, 15.97], [3.707, 7.331, 20.52], [8.484, 10.18, 17.177], [8.892, 7.387, 22.822], [3.599, 9.14, 24.772], [8.893, 0.388, 22.823], [0.791, 2.143, 24.827], [1.259, 9.33, 19.04], [9.601, 5.214, 18.671], [1.185, 5.371, 19.373], [6.365, 0.395, 23.014], [3.64, 3.889, 22.816], [1.112, 3.892, 23.011], [4.893, 7.392, 24.401], [2.414, 5.603, 21.152], [7.481, 9.143, 23.307], [2.227, 2.143, 23.299], [5.496, 0.27, 19.351], [6.039, 2.142, 24.827], [7.786, 5.67, 21.227], [4.998, 8.893, 20.899], [2.746, 3.895, 19.184], [4.892, 0.391, 24.4], [10.145, 3.892, 24.405], [3.643, 4.046, 15.903], [7.955, 7.542, 19.29], [1.114, 7.392, 23.013], [6.366, 7.394, 23.016], [3.985, 4.05, 20.768], [4.893, 3.892, 24.4], [6.039, 5.642, 24.828], [7.098, 6.181, 17.212], [9.191, 0.102, 20.796], [1.368, 0.13, 14.619], [7.479, 2.143, 23.306], [3.598, 2.14, 24.77], [3.6, 5.644, 24.771], [0.792, 5.641, 24.826], [10.145, 7.391, 24.405], [4.202, 5.8, 16.837], [6.416, 8.916, 19.36], [3.642, 7.388, 22.815], [1.976, 7.311, 19.194], [8.023, 0.145, 19.172], [8.89, 3.891, 22.823], [7.48, 5.643, 23.308], [6.039, 9.144, 24.827], [3.929, 0.221, 20.703], [10.227, 8.775, 20.609], [0.952, 9.188, 12.991], [2.062, 8.206, 14.277], [8.954, 7.324, 20.796], [6.499, 9.304, 11.85], [2.05, 9.397, 17.098], [9.746, 9.296, 13.271], [7.128, 1.414, 17.284], [4.317, 5.85, 12.706], [1.287, 4.72, 17.341], [5.418, 7.188, 16.742], [5.262, 2.557, 20.435], [1.77, 5.128, 15.012], [6.145, 10.03, 13.129], [5.868, 6.688, 14.842], [7.697, 3.703, 18.818], [5.08, 2.943, 16.857], [10.052, 9.347, 17.982], [9.809, 5.61, 16.05], [7.034, 7.925, 12.147], [6.885, 8.922, 17.252], [0.705, 1.597, 15.77], [0.635, 4.772, 15.936], [4.023, 0.22, 14.536], [2.833, 9.45, 15.452], [7.56, 3.633, 16.06], [8.344, 4.899, 17.245], [0.29, 3.471, 20.127], [7.723, 9.087, 21.24]]}, "structure_after_r2SCAN": {"cell_angstrom": [10.5, 10.5, 30.0], "elements": "O O O Si O O Si O O Si Si Si O O Si Si O Si O Si O Si Si Si O O Si O Si O O O Si Si O O Si O O Si O O Si O O O O O O O O O O Si O Si Si O O Si O O O O O O O O Si O O O O Hf Hf O O O O O O O O Hf Hf O O Hf O O O Hf O O O O Hf Hf O O O O Hf O Hf O O O Hf O Hf Hf O O O O O Hf Hf Hf O O O Hf Hf O O Hf O Hf O O O Hf O Hf O O O O Hf O Hf O Ta O Ta P O O O O O Ta O O O O O O O O O O Ta P O Ta O Ta O O", "tags": "0110111100111100010000100000110111010111101111010000110011100111100010102121122122212112121111111122221112222122121112211221221112222211211222111111111111111111111111111111", "positions_angstrom": [[9.99, 1.163, 5.369], [6.3, 1.667, 10.395], [5.348, 9.095, 10.912], [6.334, 0.602, 7.159], [10.131, 8.24, 9.36], [5.25, 3.992, 14.339], [6.898, 2.098, 16.072], [1.112, 7.708, 11.472], [8.33, 4.993, 7.861], [7.31, 4.896, 9.125], [0.066, 1.737, 9.253], [4.345, 8.227, 9.88], [7.683, 9.919, 10.955], [0.084, 2.975, 10.304], [10.016, 8.405, 7.749], [2.273, 7.023, 6.979], [2.165, 5.665, 6.081], [7.682, 6.358, 11.547], [5.89, 4.426, 8.445], [10.462, 2.546, 6.158], [2.137, 4.033, 8.15], [7.879, 7.685, 5.935], [4.123, 5.286, 11.225], [8.198, 4.75, 6.244], [9.816, 9.944, 7.249], [5.176, 10.099, 6.607], [4.969, 8.501, 6.829], [7.59, 0.715, 6.14], [5.512, 0.706, 13.793], [7.08, 6.214, 10.024], [8.616, 7.689, 7.373], [4.939, 1.633, 12.608], [9.068, 2.934, 10.974], [10.512, 7.091, 10.487], [2.608, 6.528, 8.504], [8.052, 3.859, 10.117], [9.007, 10.452, 5.924], [8.737, 2.419, 12.358], [2.636, 4.926, 10.679], [7.45, 0.669, 9.917], [1.843, -0.061, 11.853], [3.49, 7.952, 6.384], [5.83, 5.319, 13.643], [9.257, 6.55, 11.379], [8.946, 1.342, 9.738], [4.847, 3.797, 10.984], [8.546, 9.016, 5.172], [2.839, 2.226, 15.394], [6.987, 0.029, 8.524], [0.841, 7.789, 7.028], [8.214, 6.169, 5.402], [1.482, 3.083, 5.797], [4.384, 6.717, 10.419], [4.89, 2.168, 11.098], [6.249, 7.796, 6.091], [5.566, 3.624, 7.046], [1.933, 5.24, 9.267], [7.091, 5.254, 12.539], [1.251, 0.676, 9.43], [2.477, 4.132, 6.565], [10.492, 2.224, 7.741], [6.66, 1.402, 14.633], [3.639, 1.374, 10.381], [3.09, 9.266, 9.849], [9.899, 0.492, 15.739], [5.664, 2.043, 7.359], [4.088, 3.887, 6.418], [4.992, 8.235, 8.418], [2.488, 0.197, 10.42], [6.736, 4.058, 5.998], [0.444, 5.762, 9.616], [9.41, 3.754, 5.814], [4.249, -0.105, 22.643], [2.207, 1.641, 19.262], [2.836, 5.151, 23.128], [10.867, 3.129, 15.577], [3.056, 8.697, 20.913], [9.457, 1.653, 24.608], [9.459, 8.649, 24.609], [5.482, 5.279, 20.373], [1.721, -0.098, 22.843], [6.972, 3.403, 22.843], [1.4, 8.652, 24.655], [7.318, 1.452, 19.142], [10.753, -0.099, 24.235], [3.295, -0.128, 18.952], [5.458, 7.311, 18.515], [2.838, 8.651, 23.128], [0.938, 0.178, 19.899], [9.458, 5.153, 24.61], [3.306, 1.579, 21.007], [9.52, 3.667, 20.319], [1.44, 1.202, 17.451], [8.681, 1.622, 20.78], [10.862, 5.478, 20.657], [4.88, 8.181, 15.776], [4.273, 6.86, 20.354], [8.995, 9.748, 16.99], [9.501, 6.896, 22.65], [4.207, 8.649, 24.601], [9.501, -0.103, 22.652], [1.399, 1.652, 24.656], [1.777, 8.852, 18.89], [10.19, 4.743, 18.501], [1.752, 4.918, 19.196], [6.973, -0.096, 22.842], [4.248, 3.399, 22.645], [1.72, 3.401, 22.84], [5.501, 6.901, 24.23], [2.992, 5.117, 20.969], [8.089, 8.653, 23.136], [2.836, 1.653, 23.127], [6.069, -0.169, 19.276], [6.647, 1.652, 24.656], [8.37, 5.187, 21.044], [5.572, 8.408, 20.774], [3.306, 3.419, 18.957], [5.5, -0.099, 24.228], [10.753, 3.401, 24.234], [4.031, 3.764, 15.893], [8.512, 7.086, 19.119], [1.722, 6.901, 22.842], [6.974, 6.903, 22.844], [4.546, 3.599, 20.578], [5.501, 3.401, 24.229], [6.648, 5.151, 24.657], [7.576, 5.729, 17.1], [9.738, -0.36, 20.612], [1.751, -0.217, 14.57], [8.088, 1.653, 23.134], [4.206, 1.65, 24.598], [4.208, 5.153, 24.6], [1.401, 5.15, 24.654], [10.753, 6.901, 24.234], [4.691, 5.501, 16.73], [6.979, 8.478, 19.25], [4.25, 6.897, 22.643], [2.514, 6.851, 19.047], [8.572, -0.301, 18.971], [9.498, 3.4, 22.652], [8.088, 5.152, 23.136], [6.647, 8.654, 24.656], [4.471, -0.288, 20.55], [10.78, 8.298, 20.404], [1.198, 8.98, 13.01], [2.486, 7.921, 14.032], [9.518, 6.839, 20.619], [6.608, 9.174, 11.78], [2.525, 8.886, 16.952], [10.021, 8.948, 13.452], [7.506, 0.99, 17.107], [4.542, 5.768, 12.694], [1.927, 4.465, 17.102], [5.954, 6.855, 16.617], [5.893, 2.2, 20.253], [2.136, 4.836, 14.739], [6.318, 9.92, 13.046], [6.35, 6.364, 14.733], [8.298, 3.237, 18.638], [5.517, 2.653, 16.717], [10.565, 8.939, 17.781], [10.314, 5.388, 15.948], [7.113, 7.8, 12.131], [7.376, 8.469, 17.093], [1.146, 1.318, 15.667], [1.099, 4.519, 15.772], [4.376, 0.014, 14.642], [3.293, 9.045, 15.325], [8.035, 3.256, 15.925], [8.874, 4.492, 17.088], [0.885, 3.004, 19.962], [8.298, 8.619, 21.063]]}, "run_times": ["melt and quench of 2 cells with the learned potential PET-MAD, 64 runs (172 atoms): 3,131 to 8,071 s each on 4 vCPUs (AMD EPYC).", "r²SCAN relaxation, 128 runs (172 atoms): 114 to 1,486 s each on 16 vCPUs (AMD EPYC, Intel Xeon).", "HSE06 single point, 4 runs (172 atoms): 612 to 1,026 s each on 16 vCPUs (AMD EPYC, Intel Xeon)."]}